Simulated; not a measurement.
{"formula": "Cs4PbBr6", "space_group": "R-3c", "property": "the band gap in LAK, TASK, mTASK or HLE17, semilocal stand-ins for a hybrid", "method": {"name": "a meta-GGA made for gaps, starting from the crystal as relaxed in r²SCAN+rVV10", "program": "VASP 6.6.1", "settings": {"functional": "mTASK"}, "run_in": "mTASK", "in_general": "Each meta-GGA is self-consistent on the ground state's structure and magnetic order, without spin–orbit coupling. In our tests against measured gaps, mean errors for s–p semiconductors and wide-gap insulators were: TASK +0.1 and −0.5 eV, mTASK +0.4 and +0.5, LAK −0.2 and −2.4, HLE17 −0.3 and −1.7, and r²SCAN −0.6 and −2.5. All were low for oxides with empty d shells, and TASK averaged −0.7 in oxides and fluorides. VASP gives the levels, and our own scripts find the band edges. Any check in GPAW calls Libxc through a wrapper of our own for LAK and HLE17, and makes some of its PAW files afresh.", "caveats": ["With Tl, Pb or Bi, mTASK's gaps lay 1.0 eV over the measured ones on average in our six tests, partly for want of spin–orbit coupling."]}, "notes": ["With Tl, Pb or Bi, mTASK's gaps lay 1.0 eV over the measured ones on average in our six tests, partly for want of spin–orbit coupling."], "values": {"band_gap_in_mTASK_in_eV": 5.72, "excess_of_the_least_direct_gap_over_the_band_gap_in_mTASK_in_eV": 0.01}, "structure": {"cell": {"a": 13.597, "c": 17.244}, "sites": [["Cs", "6a", 0, 0, 0.25], ["Cs", "18e", 0.3769, 0, 0.25], ["Pb", "6b", 0, 0, 0], ["Br", "36f", 0.0297, 0.1948, 0.398]], "relaxed_in": "r²SCAN+rVV10", "starting_structure": "a measured one from the Crystallography Open Database"}, "notes_on_the_results": {"notes": ["Band gap in mTASK, by VASP, on the structure that r²SCAN+rVV10 gave: 5.72 eV, indirect, from a point near k = (0, 0, 1.17) to Γ. The least direct gap is 5.73 eV, at Γ. Here k is in the reciprocal axes of the conventional cell.", "Band gap in r²SCAN+rVV10 itself, by our DFT code in the ground state: 4.20 eV, direct, at Γ."]}, "run_times": {"this_calculation": ["VASP, mTASK ground state and band-edge search (22 atoms, 3×3×3 k-mesh): 8.2 min on 16 vCPUs (AMD EPYC)."]}}